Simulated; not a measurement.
{"formula": "Tm4Si2O7S3", "space_group": "I4_1/amd", "property": "electric field gradients and quadrupole couplings", "method": {"name": "r²SCAN", "program": "our DFT code", "known_error": "In our tests on 74 crystals, 83 quadrupole couplings of various elements lay typically 10% from the measured ones, and within 25% four times in five, though small ones can be far off."}, "notes": ["The gradients are for atoms at rest. Vzz is the tensor's principal value of largest size. A coupling is the size of eQVzz/h, for the isotope's tabulated quadrupole moment Q (Stone, IAEA, INDC(NDS)-0833, 2021). A site's number counts its element's sites in the structure's order.", "Any hyperfine field from the 4f moments of Tm is left out.", "The remaining notes are on the crystal's structure and ground state.", "Tm is calculated as trivalent, with its 4f electrons held in the core, so their moment and levels are left out. Its PAW file is pslibrary's, regenerated with an added f projector that was set by agreement with VASP.", "Tm's empty 4f level may really lie below the conduction band, and narrow the gap.", "The gap in r²SCAN is usually too narrow, unless a real 4f level lies inside it."], "caution": "Some of these results are doubtful; see the notes after them.", "values": {"sites": {"Tm1": {"Vzz_1e21_V_per_m2": null}, "Tm2": {"Vzz_1e21_V_per_m2": null}, "Si": {"Vzz_1e21_V_per_m2": 2.82, "asymmetry": 0.93}, "O1": {"Vzz_1e21_V_per_m2": 7.06, "asymmetry": 0.3, "Vzz_axis": "at right angles to c", "isotope": "17O", "quadrupole_coupling_size_MHz": 4.37, "highest_NQR_line_MHz": 1.29}, "O2": {"Vzz_1e21_V_per_m2": 3.18, "asymmetry": 0.63, "Vzz_axis": "towards a neighbouring Si", "isotope": "17O", "quadrupole_coupling_size_MHz": 1.97, "highest_NQR_line_MHz": 0.555}, "O3": {"Vzz_1e21_V_per_m2": 4.2, "asymmetry": 0.49, "Vzz_axis": "at 14° to its shortest bond (to Si)", "isotope": "17O", "quadrupole_coupling_size_MHz": 2.6, "highest_NQR_line_MHz": 0.747}, "S1": {"Vzz_1e21_V_per_m2": -4.71, "asymmetry": 0.0, "isotope": "33S", "quadrupole_coupling_size_MHz": 7.91, "highest_NQR_line_MHz": 3.96}, "S2": {"Vzz_1e21_V_per_m2": -6.61, "asymmetry": 0.0, "isotope": "33S", "quadrupole_coupling_size_MHz": 11.1, "highest_NQR_line_MHz": 5.55}, "S3": {"Vzz_1e21_V_per_m2": 3.75, "asymmetry": 0.25, "isotope": "33S", "quadrupole_coupling_size_MHz": 6.29, "highest_NQR_line_MHz": 3.18}}}, "structure": {"origin_choice": 2, "cell": {"a": 11.528, "c": 13.398}, "sites": [["Tm", "16g", 0.1725, 0.4225, 0.875], ["Tm", "16h", 0, 0.0137, 0.34], ["Si", "16h", 0, 0.1245, 0.0953], ["O", "8e", 0, 0.25, 0.1494], ["O", "16h", 0, 0.0153, 0.1734], ["O", "32i", 0.1245, 0.1086, 0.0407], ["S", "4a", 0, 0.75, 0.125], ["S", "4b", 0, 0.25, 0.375], ["S", "16f", 0.3545, 0, 0]], "relaxed_in": "r²SCAN", "starting_structure": "a measured one from the Crystallography Open Database"}, "ground_state": {"method": "r²SCAN", "program": "our DFT code", "energy_above_hull_meV_per_atom": 16, "magnetic_order_without_4f_moments": "none"}, "notes_on_the_results": {"notes": ["In 10²¹ V/m², Vzz comes out as −12.0 (asymmetry 0.81) at Tm1 and −21.4 (asymmetry 0.12) at Tm2. That isn't given as a value, since the 4f electrons are frozen as a round shell, which leaves out their own gradient.", "By Löwdin's projections, O1's p orbital along the axis of Vzz holds 1.60 electrons, and the two across it 1.78 each on average; O2's p orbital along the axis of Vzz holds 1.64 electrons, and the two across it 1.72 each on average; O3's p orbital along the axis of Vzz holds 1.63 electrons, and the two across it 1.73 each on average. These counts move charge from anions to cations, so they compare only between sites with like neighbours, and to about 0.03 electron. In our tests an imbalance of under 0.2 electron followed the gradient poorly.", "Where the asymmetry is near 1, Vzz's sign and axis say little."]}, "run_times": {"this_property": ["Our DFT code, r²SCAN single point with electric field gradients (64 atoms, 75 k-points): 47 s on 16 vCPUs (Intel Xeon).", "Our DFT code, r²SCAN single point (64 atoms, 75 k-points): 42 s on 16 vCPUs (AMD EPYC).", "Together these used 24 vCPU-minutes."]}}